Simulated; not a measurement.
{"formula": "VFe4Pd15", "space_group": "P4/mmm", "property": "electric field gradients and quadrupole couplings", "method": {"name": "r²SCAN", "program": "our DFT code", "known_error": "In our tests on 74 crystals, none a known magnet or with a U, 83 quadrupole couplings lay typically 10% from the measured ones, but small ones can be far off, and in four salts with nearly degenerate d orbitals Fe's Mössbauer splittings were mostly 1.6 to 3 times too large."}, "notes": ["The gradients are for atoms at rest. Vzz is the tensor's principal value of largest size. A coupling is the size of eQVzz/h, for the isotope's tabulated quadrupole moment Q (Stone, IAEA, INDC(NDS)-0833, 2021). A site's number counts its element's sites in the structure's order.", "The gradients are those of the magnetic state, whose order, uneven filling of the orbitals or slight distortion can give a site a gradient or an asymmetry that the structure's symmetry forbids. Where it makes a site's atoms differ, the largest is given. An NQR line leaves out the hyperfine field of that order, which would split it.", "The remaining notes are on the crystal's structure and ground state.", "r²SCAN puts the magnetic metals Cr, Fe and Co too low in energy beside many of their compounds, so one that has been made can seem unstable, most of all where that element is among its competing phases.", "r²SCAN can give a metal moments that are too large, or that the real one lacks, and can choose the wrong order."], "caution": "Some of these results are doubtful; see the notes after them.", "structure": {"cell": {"a": 3.858, "c": 19.37}, "sites": [["V", "1a", 0, 0, 0], ["Fe", "2g", 0, 0, 0.2008], ["Fe", "2g", 0, 0, 0.4], ["Pd", "1c", 0.5, 0.5, 0], ["Pd", "2e", 0, 0.5, 0.5], ["Pd", "2h", 0.5, 0.5, 0.2006], ["Pd", "2h", 0.5, 0.5, 0.4004], ["Pd", "4i", 0, 0.5, 0.1002], ["Pd", "4i", 0, 0.5, 0.3006]], "relaxed_in": "r²SCAN", "starting_structure": "a calculated one from the Alexandria database"}, "values": {"sites": {"V": {"Vzz_1e21_V_per_m2": -1.97, "asymmetry": 0.0, "Vzz_axis": "along c", "isotope": "51V", "quadrupole_coupling_size_MHz": 2.47, "highest_NQR_line_MHz": 0.53}, "Fe1": {"Vzz_1e21_V_per_m2": 0.55, "asymmetry": 0.0}, "Fe2": {"Vzz_1e21_V_per_m2": -0.01}, "Pd1": {"Vzz_1e21_V_per_m2": -7.85, "asymmetry": 0.0, "isotope": "105Pd", "quadrupole_coupling_size_MHz": 125, "highest_NQR_line_MHz": 37.6}, "Pd2": {"Vzz_1e21_V_per_m2": -2.67, "asymmetry": 0.16, "isotope": "105Pd", "quadrupole_coupling_size_MHz": 42.6, "highest_NQR_line_MHz": 12.7}, "Pd3": {"Vzz_1e21_V_per_m2": -3.46, "asymmetry": 0.0, "isotope": "105Pd", "quadrupole_coupling_size_MHz": 55.2, "highest_NQR_line_MHz": 16.6}, "Pd4": {"Vzz_1e21_V_per_m2": -2.57, "asymmetry": 0.0, "isotope": "105Pd", "quadrupole_coupling_size_MHz": 40.9, "highest_NQR_line_MHz": 12.3}, "Pd5": {"Vzz_1e21_V_per_m2": -4.99, "asymmetry": 0.0, "isotope": "105Pd", "quadrupole_coupling_size_MHz": 79.6, "highest_NQR_line_MHz": 23.9}, "Pd6": {"Vzz_1e21_V_per_m2": -2.71, "asymmetry": 0.15, "isotope": "105Pd", "quadrupole_coupling_size_MHz": 43.2, "highest_NQR_line_MHz": 12.9}}}, "ground_state": {"method": "r²SCAN", "program": "our DFT code", "energy_above_hull_meV_per_atom": 7, "magnetic_order": "ferromagnetic"}, "notes_on_the_results": {"notes": ["By Löwdin's projections, V's d orbitals hold 3.68 electrons, and dxy + dx²−y² − (dxz + dyz)/2 − dz² is −0.13, with z along the axis of Vzz. These counts move charge from anions to cations, so they compare only between sites with like neighbours, and to about 0.03 electron. A positive imbalance makes Vzz more positive, but uneven p orbitals, which aren't counted, often outweigh it.", "The gradient at Pd1, Pd2, Pd3, Pd4, Pd5 and Pd6 is what is left of large parts that cancel. In our repeats of gradients over 0.3 × 10²¹ V/m² that passed our other checks, our DFT code's and VASP's sizes differed by over a quarter at 3 of 36 sites of Pd and 12 of 55 of Pt.", "At Fe1, Fe2, Pd1, Pd2, Pd3, Pd4, Pd5 and Pd6, a coarser mesh of k-points may change the gradient by up to a quarter, or by 0.04 × 10²¹ V/m² where it is small.", "At Fe2 the asymmetry comes out as 0.00. Only Vzz is given as a value, and it shows only that the gradient is near zero, since in a metal so small a one may be mostly the k-mesh's noise."]}, "run_times": {"this_property": ["Our DFT code, r²SCAN single point with electric field gradients, 2 runs (20 atoms, spin-polarised): 75 s (324 k-points) and 2.0 min (676 k-points) on 16 vCPUs (Intel Xeon).", "Our DFT code, r²SCAN single point (20 atoms, 864 k-points, spin-polarised): 85 s on 16 vCPUs (AMD EPYC).", "Together these used 74 vCPU-minutes."]}}